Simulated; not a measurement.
{"formula": "Ti4O7", "space_group": "P1", "property": "band gap and magnetic moments under pressure", "method": {"name": "r²SCAN+U (U = 1.4 eV on Ti), from cells of slightly less and more volume with the shape and atoms relaxed, at 0 K", "program": "dft", "known_error": "In our tests of r²SCAN on nine mostly stiff crystals without moments, the gap's dE/d ln V was on average 1.0 eV from the measured one and its dE/dP 7 meV per GPa, though a soft crystal's error per GPa can be many times that, and those tests say nothing of a magnet's slopes."}, "notes": ["The remaining notes are on the crystal's structure and ground state.", "r²SCAN+U can choose the wrong magnetic order, or give one to a crystal that really has none.", "A U can give moments to a compound with one d electron that really has none, as it does the metal SrVO₃, and VO₂, whose ions really pair.", "With a U, an order of the d orbitals can distort a crystal far more than it really does."], "caution": "Some of these results are doubtful; see the notes after them.", "values": {"gap_slope_with_pressure_meV_per_GPa": -10.6, "gap_slope_with_log_volume_eV": 1.97, "least_direct_gap_slope_with_log_volume_eV": null, "log_moment_slope_with_log_volume": 0.52, "hydrostatic_bulk_modulus_GPa": 187}, "structure": {"cell": {"a": 5.651, "b": 6.948, "c": 7.138, "alpha": 63.92, "beta": 71.25, "gamma": 75.47}, "sites": [["Ti", "1a", 0, 0, 0], ["Ti", "1a", 0.0019, 0.9982, 0.5052], ["Ti", "1a", 0.4323, 0.7323, 0.3201], ["Ti", "1a", 0.4498, 0.7482, 0.8139], ["Ti", "1a", 0.5157, 0.2787, 0.6556], ["Ti", "1a", 0.5365, 0.2651, 0.1543], ["Ti", "1a", 0.8978, 0.4734, 0.6713], ["Ti", "1a", 0.9143, 0.467, 0.1715], ["O", "1a", 0.0903, 0.701, 0.4903], ["O", "1a", 0.1259, 0.8873, 0.7602], ["O", "1a", 0.176, 0.2583, 0.7915], ["O", "1a", 0.2561, 0.4642, 0.0498], ["O", "1a", 0.3323, 0.8284, 0.0657], ["O", "1a", 0.3738, 0.0242, 0.3201], ["O", "1a", 0.5115, 0.4273, 0.3369], ["O", "1a", 0.5412, 0.5962, 0.6147], ["O", "1a", 0.6303, 0.9782, 0.6531], ["O", "1a", 0.6876, 0.2038, 0.8976], ["O", "1a", 0.7431, 0.5399, 0.9384], ["O", "1a", 0.802, 0.7434, 0.1792], ["O", "1a", 0.8828, 0.1532, 0.2176], ["O", "1a", 0.9146, 0.3208, 0.4752]], "relaxed_in": "r²SCAN+U (U = 1.4 eV on Ti)", "starting_structure": "a measured one from the Crystallography Open Database"}, "ground_state": {"method": "r²SCAN+U", "program": "dft", "energy_above_hull_meV_per_atom": 0, "band_gap_eV": 0.64, "magnetic_order": "antiferromagnetic"}, "notes_on_the_results": {"notes": ["With 2% less and more volume (steps of 0.02 in ln V), and the shape and atoms relaxed, in the same magnetic order, the pressure changes by +3.90 and −3.56 GPa, which is a bulk modulus of 187 GPa. Each 1% of volume changes a by 0.34%, b by 0.35% and c by 0.35%, and the angles too.", "The r²SCAN+U gap changes by −36 meV when squeezed and by +42 meV when stretched, so dE/d ln V is 1.97 eV and dE/dP is −10.6 meV per GPa.", "The least direct gap changes by −33 meV when squeezed and by +42 meV when stretched. Those make no single slope. The squeezed side alone gives a dE/d ln V of 1.63 eV and the stretched side 2.11, and neither counts as a result.", "The integral of the spin density's size, which is 0.18 μB per atom, changes by −1.01% when squeezed and by +1.07% when stretched, so d ln m/d ln V is 0.52.", "The remaining notes are on the crystal's structure and ground state.", "The crystal's relaxation began in space group P-1 with 22 atoms in the primitive cell, and didn't keep that symmetry.", "Learned potentials relaxed some other structures of this formula and put them higher, and DFT didn't calculate them, so one may still be lower."]}, "run_times": {"this_property": ["r²SCAN+U relaxation in a fixed cell, 9 runs (44 atoms, 100 k-points, spin-polarised): from 10 min (4 steps) to 62 min (9 steps) on 16 vCPUs, summing to 6.1 h.", "r²SCAN+U single point with band energies, 3 runs (44 atoms, 100 k-points, bands at 55 k-points, spin-polarised): 4.8 to 10 min each on 16 vCPUs, summing to 23 min.", "Together these used 103 vCPU-hours."]}}